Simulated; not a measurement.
{"formula": "ScAg2Ga2", "space_group": "R-3m", "property": "plasma frequency and Fermi velocity", "method": {"name": "r²SCAN", "program": "The DFT code and BoltzTraP2 26.3.1", "known_error": "In our tests on 28 metals, its plasma frequencies missed the measured ones by 13% in the median and were mostly too high, most of all in the magnets Fe and FeSn, at 1.7 and 2.6 times the measured."}, "notes": ["BoltzTraP2 interpolated the bands from 264 irreducible k-points. The sums over the Fermi surface are at 300 K, without spin–orbit coupling. The plasma frequency is Drude's, unscreened. All electrons are taken to have one mean free path λ, which isn't calculated. Correlations that make electrons heavier are left out."], "structure": {"cell": {"a": 4.438, "c": 15.605}, "sites": [["Sc", "3a", 0, 0, 0], ["Ag", "6c", 0, 0, 0.2103], ["Ga", "6c", 0, 0, 0.4122]], "relaxed_in": "r²SCAN", "starting_structure": "a calculated one from the Alexandria database"}, "values": {"plasma_frequency_eV": 4.93, "rms_fermi_velocity_1e5_m_per_s": 7.32, "resistivity_times_mean_free_path_1e-16_ohm_m2": 15.9, "lowest_plasma_frequency_eV": 4.22, "highest_plasma_frequency_eV": 6.11, "resistivity_times_mean_free_path_along_best_axis_1e-16_ohm_m2": 10.4, "resistivity_times_mean_free_path_along_worst_axis_1e-16_ohm_m2": 21.5}, "ground_state": {"method": "r²SCAN", "program": "dft", "energy_above_hull_meV_per_atom": 132, "magnetic_order": "none"}, "notes_on_the_results": {"notes": ["The plasma frequency is 4.22 eV in the ab plane and 6.11 along c, with a root mean square of 4.93. On their own k-mesh, these sums have 0.31 states per eV and atom at the Fermi level.", "The resistivity times λ is 21.5 × 10⁻¹⁶ Ω m² in the ab plane and 10.4 along c, with a harmonic mean of 15.9."]}, "run_times": {"this_property": ["r²SCAN single point with band energies, 3 runs (5 atoms, 675 k-points): from 13 s (bands at 101 k-points) to 24 s (bands at 320 k-points) on 4 vCPUs (Intel Xeon), summing to 57 s.", "BoltzTraP2, band interpolation and Boltzmann transport, 2 runs (5 atoms, 5 bands): 9 s (101 irreducible k-points) and 9 s (264 irreducible k-points) on 4 vCPUs (AMD EPYC).", "Together these used 5.0 vCPU-minutes."]}}